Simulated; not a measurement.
{"formula": "Ca3GaO", "space_group": "Pm-3m", "property": "orbital make-up of the electronic states", "method": {"name": "r²SCAN, with Löwdin's projections of the states", "program": "our DFT code", "known_error": "In our tests on 61 crystals, our DFT code and VASP agreed within 0.05 eV on a centre and 1 point on a share nine times in ten, but another choice of orbitals often changes a share by 10 to 60% of itself, and typically moves a centre by 0.1 eV, or by 0.3 for an early metal's d and 0.7 for a metal's p."}, "notes": ["Our DFT code projects the states on free atoms' orbitals, made orthogonal by Löwdin's method, and our own script averages over energy, so counts and shares are approximate.", "A shell's centre is the mean energy of the middle 80% of its filled states, over all its element's atoms, and its marks are the means around their 10% and 90% points. Its count includes its share of the bonds, so a formally empty shell has one too.", "What a shell has below the lowest energy that is counted, as in the 2s bands of N, O and F, is left out, so its count can be short.", "Energies are from the Fermi level, and states are counted down to −12 eV, or −17 for Ga 4s. A shell may have gaps between its marks, so its centre is a mean and needn't be a level. Weight in a distant band can pull a mark far out, and the centre too.", "Densities of states are of both spins, and are converged to about 5%, except beside narrow peaks and in dips. Those at the Fermi level are averaged over about 0.1 eV, so beside a steep edge they take in its tail.", "The rest of the states lies in shells that aren't named, such as most elements' outer s, or in no orbital, as between the atoms. Most metals' empty p shells aren't projected on, so their neighbours' counts and shares take in part of that weight.", "The empty d shell of Ca is projected on for the shares, and not for the counts.", "The d shell of Ca is wide enough to take in part of the neighbours' states, so its weight at the Fermi level can be too high.", "The remaining notes are on the crystal's structure and ground state.", "r²SCAN can give a metal moments that are too large, or that the real one lacks, and can choose the wrong order."], "caution": "The crystal's structure or ground state is in some doubt; see the notes after the results.", "structure": {"cell": {"a": 4.772}, "sites": [["Ca", "3c", 0, 0.5, 0.5], ["Ga", "1a", 0, 0, 0], ["O", "1b", 0.5, 0.5, 0.5]], "relaxed_in": "r²SCAN", "starting_structure": "a calculated one, made by putting other elements into a structure from the Materials Project or the Crystallography Open Database and relaxing it with the learned potential PET-OMat"}, "values": {"filled_shells": {"Ga 4s": {"electrons_per_atom": 1.6, "centre_eV": -5.61, "lower_mark_eV": -6.2, "upper_mark_eV": -4.1}, "Ga 4p": {"electrons_per_atom": 3.6, "centre_eV": -0.92, "lower_mark_eV": -1.8, "upper_mark_eV": -0.2}, "O 2p": {"electrons_per_atom": 5.4, "centre_eV": -4.71, "lower_mark_eV": -5.3, "upper_mark_eV": -4.3}}, "states_at_the_fermi_level_per_eV_per_atom": 0.31, "mean_states_per_eV_per_atom_in_ranges_from_the_fermi_level": {"−1.5 to 0 eV": 0.53, "−0.3 to 0 eV": 0.48, "0 to 0.3 eV": 0.5, "0 to 1.5 eV": 0.18}, "shares_at_the_fermi_level_percent": {"Ga 4p": 48, "Ca 3d": 47, "the rest": 4}, "states_at_the_fermi_level_per_eV_per_atom_of_its_element": {"Ca 3d": 0.24, "Ga 4s": 0.007, "Ga 4p": 0.74, "O 2p": 0.006}}, "ground_state": {"method": "r²SCAN", "program": "our DFT code", "energy_above_hull_meV_per_atom": 14, "magnetic_order": "antiferromagnetic"}, "notes_on_the_results": {"notes": ["Within 1.5 eV of the Fermi level the density of states, per eV and atom and averaged over about 0.1 eV, is highest (0.64) at −0.35 eV. It stays above half of that from −1.73 to −0.03 eV. Within 1.5 eV of the Fermi level it is lowest (0.020) at +0.80 eV.", "The remaining notes are on the crystal's structure and ground state.", "In its magnetic order, a distortion strains the crystal by up to 1.7%, which is averaged out in the structure that is given."]}, "run_times": {"this_property": ["Our DFT code, r²SCAN single point with density of states, 2 runs (20 atoms, 192 k-points, 784-point k-mesh for the density of states, spin-polarised): 4.5 to 5.2 min each on 16 vCPUs (AMD EPYC).", "Of these, the runs added for the analysis of the shells (methods run: r²SCAN) used 83 vCPU-minutes.", "Of these, the runs added for the analysis of the Fermi level (methods run: r²SCAN) used 72 vCPU-minutes.", "A calculation may also rest on runs that weren't added for it."]}}